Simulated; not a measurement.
{"reaction": "[BEt3]2 → 2 BEt3", "what": "Splitting the dimer of triethylborane, in the gas", "ligands": {"Et": "ethyl"}, "about": "Each species is calculated as one uncharged molecule in vacuum, in its lowest form found, whatever its form in a real solid, liquid or vapour. Molecules are chosen to fill series, and some have never been made.", "series": ["Splitting the dimer of MEt3, in the gas", "Splitting the dimer of BZ3, in the gas"], "method": {"program": "The DFT code, in Gaussian basis sets, with all electrons and scalar relativity (X2C).", "structures": "Shapes, conformers and spins were searched with the learned potential OrbMol-v2. The lowest few of each spin were then relaxed in PBE0-D3(BJ), which also gave the harmonic vibrations. That used x2c-TZVPPall on C and H, and the energies' basis on other atoms.", "energies": "Single points on those structures, each with a search for lower electronic states, in x2c-TZVPPall (quadruple zeta from K on) with added diffuse functions, and with no counterpoise correction. Open shells are unrestricted, and so is a singlet where that lowers it. Each species has the spin that is lowest in ωB97M-V, which is the main method. ωB97M(2) is a double hybrid.", "CCSD(T)": "On restricted Hartree–Fock orbitals, in x2c-TZVPPall, plus MP2's change on going to x2c-QZVPPall with added diffuse functions. Hf to Hg instead have cc-pwCVTZ-PP and cc-pwCVQZ-PP, with core potentials. The valence is correlated, with any shells just under it, and the rest is frozen. It isn't extrapolated to a complete basis.", "thermal_terms": "An ideal gas at 1 bar, of rigid rotors with PBE0-D3(BJ)'s unscaled harmonic vibrations. The entropy of modes under about 100 cm⁻¹ is damped by Grimme's formula. Only one conformer counts, so entropies and free energies of floppy molecules are rough. All the methods share these terms, and the spin–orbit shift.", "charges_and_bond_orders": "Intrinsic charges and spin populations come from the DFT code's own form of intrinsic atomic orbitals, and bond orders are Wiberg–Mayer indices in similar orbitals.", "spin_orbit_coupling": "Only degenerate radicals' first-order lowering is counted, from their PBE0 orbitals, or for a free atom from the DFT code's built-in PBE atom."}, "check_against_measurements": "This reaction counts as unchecked, as the check had too few cases like it. On 20 measured enthalpies of splitting dimers (halides of Li, Na, K, Al, Ga, In, Sn and Fe, and Al2Me6), ωB97M-V is off by a mean of 5 kJ/mol (3.1%), and passes the marks that were set beforehand.", "check_of_the_search": "Of 139 random reactions that were searched again, with 2.5 times the effort and other random starts, 0 of 263 species and 2 of 32 saddles came out over 4 kJ/mol lower. The largest fall in a barrier was 41 kJ/mol (13%). The reaction enthalpies moved by a mean of 0.1 kJ/mol (0.04%). That leaves out 1 whose repeat hadn't ended.", "products_less_reactants": {"enthalpy_at_298_K_kJ_per_mol": {"ωB97M-V": 20.1, "PBE0-D3(BJ)": 18.7, "r²SCAN-D4": 16.7, "ωB97M(2)": 16.6, "CCSD(T)": 18.6}, "agreement": "The 5 values agree on its sign. They span 3 kJ/mol, or 17% of ωB97M-V's.", "its_parts_kJ_per_mol": {"ωB97M-V electronic energy": 25.5, "spin–orbit shift": 0.0, "PBE0-D3(BJ) zero-point energy": -3.1, "heating to 298 K": -2.3}, "PBE0-D3(BJ)_entropy_at_298_K_J_per_mol_K": 155, "ωB97M-V_Gibbs_energy_at_1_bar_kJ_per_mol": {"298 K": -26, "500 K": -61, "700 K": -95}, "D3(BJ)_dispersion's_part_of_PBE0's_value_kJ_per_mol": 25.0}, "ceilings_on_the_rate": {"method": "A rough ceiling, as no path was searched: the equilibrium constant, times the rate at which the two products would rejoin if every collision of hard spheres 5 Å across did so, and at most kT/h. A barrier to rejoining, a change of spin or the need to line up makes the real rate lower, perhaps by powers of ten. It's the forward rate alone, in the high-pressure limit, so a small molecule at a reactor's pressure can be far slower, and a surface far faster. The rates aren't checked against measurements, and an error of 10 kJ/mol changes one 8-fold at 300 °C. The methods share their entropies, whose error can be tenfold too, and isn't in the spread.", "200 °C": "In every method it's at the cap that kT/h sets, 10^13.0 per s, so the energies don't limit it.", "300 °C": "In every method it's at the cap that kT/h sets, 10^13.1 per s, so the energies don't limit it.", "400 °C": "In every method it's at the cap that kT/h sets, 10^13.1 per s, so the energies don't limit it."}, "species": [{"species": "[BEt3]2", "name": "triethylborane dimer", "formula": "C12H30B2", "spin": "singlet", "starts_relaxed": {"by the learned potential": 92, "by DFT, until clearly higher": 3}, "in_PBE0-D3(BJ)": {"bonds_to_the_centre": [{"ligand": "Et", "count": 6, "distances_Å": {"B–C": 1.572}, "bond_order": 1.02, "relaxed_force_constant_N_per_m": 358, "ligand's_intrinsic_charge_e": -0.12}], "angles_degrees": {"C–B–C": [120]}, "distance_between_the_centres_Å": 4.007, "bond_order_between_the_centres": 0.0, "centre's_charge_e": {"intrinsic": 0.36, "Bader": 1.99}, "dipole_moment_D": 0.01, "highest_filled_level_eV": -7.9, "orbital_gap_eV": 7.64, "zero_point_energy_kJ_per_mol": 1049.4, "entropy_at_298_K_J_per_mol_K": 641, "strongest_harmonic_infrared_bands_[cm⁻¹,km/mol]": [[1139, 98], [1346, 222], [3002, 124], [3042, 138], [3110, 324]], "atoms_Å": "B 0.000 0.000 0.000; C -1.097 -1.253 -2.080; C -0.105 -1.265 -0.927; H -2.120 -1.109 -1.725; H -1.077 -2.186 -2.647; H -0.886 -0.442 -2.781; H 0.908 -1.479 -1.297; H -0.302 -2.123 -0.267; C -0.792 2.460 0.644; C -0.921 1.245 -0.263; H -0.984 2.204 1.688; H -1.492 3.252 0.369; H 0.212 2.888 0.602; H -1.958 0.877 -0.255; H -0.778 1.537 -1.313; C 1.920 -1.192 1.410; C 1.008 0.008 1.206; H 1.348 -2.109 1.567; H 2.559 -1.362 0.541; H 2.575 -1.065 2.275; H 0.402 0.179 2.109; H 1.601 0.930 1.139; B 3.638 1.202 -1.174; C 5.212 -0.946 -1.100; C 4.110 -0.162 -1.796; H 6.134 -0.364 -1.030; H 5.451 -1.872 -1.627; H 4.929 -1.216 -0.080; H 3.215 -0.788 -1.917; H 4.396 0.048 -2.838; C 3.825 3.059 0.726; C 4.309 1.741 0.140; H 3.939 3.880 0.015; H 4.375 3.331 1.630; H 2.767 3.016 0.994; H 5.390 1.788 -0.055; H 4.235 0.941 0.891; C 1.847 1.472 -3.128; C 2.511 2.038 -1.882; H 2.572 1.303 -3.927; H 1.368 0.512 -2.925; H 1.079 2.142 -3.522; H 2.953 3.021 -2.104; H 1.754 2.284 -1.125"}}, {"species": "BEt3", "name": "triethylborane", "formula": "C6H15B", "spin": "singlet", "starts_relaxed": {"by the learned potential": 40, "by DFT, until clearly higher": 3}, "in_PBE0-D3(BJ)": {"bonds_to_the_centre": [{"ligand": "Et", "count": 3, "distances_Å": {"B–C": 1.572}, "bond_order": 1.02, "relaxed_force_constant_N_per_m": 358, "ligand's_intrinsic_charge_e": -0.12}], "angles_degrees": {"C–B–C": [120]}, "centre's_charge_e": {"intrinsic": 0.37, "Bader": 1.99}, "dipole_moment_D": 0.01, "highest_filled_level_eV": -7.89, "orbital_gap_eV": 7.68, "zero_point_energy_kJ_per_mol": 523.2, "entropy_at_298_K_J_per_mol_K": 398, "strongest_harmonic_infrared_bands_[cm⁻¹,km/mol]": [[1139, 62], [1346, 121], [3001, 75], [3042, 108], [3110, 198]], "atoms_Å": "B 0.000 0.000 0.000; C -2.039 0.482 1.646; C -0.763 -0.289 1.343; H -2.473 0.195 2.606; H -1.859 1.559 1.680; H -2.801 0.311 0.881; H -0.036 -0.152 2.157; H -0.956 -1.371 1.375; C 0.202 1.335 -2.297; C -0.553 1.077 -1.002; H -0.277 2.106 -2.904; H 0.266 0.432 -2.910; H 1.227 1.662 -2.106; H -1.597 0.807 -1.218; H -0.661 2.013 -0.434; C 1.824 -1.834 0.641; C 1.320 -0.783 -0.338; H 1.092 -2.632 0.783; H 2.750 -2.300 0.299; H 2.021 -1.403 1.625; H 1.189 -1.225 -1.336; H 2.098 -0.024 -0.512"}}], "notes_on_the_results": {"remarks": ["The lowest dimer found is a loose pair, with no bonded bridge."]}, "run_times": ["search over shapes, conformers and spins, with the learned potential OrbMol-v2, 2 runs (22 to 44 atoms): 121 to 678 s each on 4 vCPUs (AMD EPYC).", "PBE0-D3(BJ) relaxations and vibrations, in the DFT code (44 atoms): 308 s on 16 vCPUs (AMD EPYC).", "single points in four functionals, with PBE0's charges and bond orders, in the DFT code (44 atoms): 218 s on 16 vCPUs (AMD EPYC).", "PBE0-D3(BJ) relaxations and vibrations, in the DFT code (22 atoms): 53 s on 8 vCPUs (AMD EPYC).", "single points in four functionals, with PBE0's charges and bond orders, in the DFT code (22 atoms): 60 s on 8 vCPUs (AMD EPYC).", "CCSD(T) in a triple-zeta basis, and MP2 in a quadruple-zeta one, in the DFT code (44 atoms): 94 s on one H200.", "CCSD(T) in a triple-zeta basis, and MP2 in a quadruple-zeta one, in the DFT code (22 atoms): 252 s on 16 vCPUs (AMD EPYC)."]}